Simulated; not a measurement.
{"material": "amorphous Al₀.₇P₀.₃O₁.₈ on GaN", "family": "amorphous insulators on GaN and silicon carbide", "design": {"channel": "GaN", "host": "Al", "guest": "P", "share": 0.3, "nitrogen": 0}, "what": "one cell of amorphous Al₀.₇P₀.₃O₁.₈", "formula": "Al28O72P12", "method": "Quenched from the melt with the learned potential PET-MAD, which also gave the vibrations, and relaxed with its cell in r²SCAN (our DFT code). The gap with vibrations is from one snapshot, so its difference from the gap at rest is noisy. A gap is at Γ. It passes over one filled level for every 20 anions, and up to as many empty ones that are spread over fewer than ten atoms. The optical permittivity is from r²SCAN in VASP.", "check_against_measurements": {"summary": "Barriers for holes were compared with 18 photoemission values from three groups, mostly of simple oxides on GaN. A change of insulator within one group's values was 0.63 eV off, against 1.03 eV for predicting no change, but among the metal oxides alone it was hardly better than predicting no change. Barriers for electrons failed the same check (1.6 eV off, no better than no change), and oxynitrides, the interface's own dipole and the other properties are unchecked.", "properties": {"barrier for holes": {"bar": "missed, with an error in a change of 0.63 eV, where 0.5 was allowed and predicting no change gives 1.03", "least_change_taken_as_resolved": "0.65 eV"}}, "failed": {"barrier for electrons": "an error in a change of 1.63 eV, against a bar of 0.50 and 1.60 for predicting no change"}}, "caveats": ["The hybrid's gaps of these glasses can miss those of real films by about 2 eV either way. Silica's is 9.9 eV against a measured 8.9 (Afanas'ev and Stesmans, 2000), and MgO's barriers on GaN are 2.3 eV for holes and 0.1 for electrons, against a measured 1.2 and 2.8 (Supardan and colleagues, 2019)."], "caution": "Some of these results are doubtful; see the notes after them.", "quench_ps": 13.8, "partly_crystallised": false, "density_g_cm3": 2.327, "optical_permittivity_zz": 2.208, "gap_ev": {"r2scan": 4.808, "hse06": 5.887, "dielectric_dependent_pbe0": 8.696, "dielectric_dependent_pbe0_with_vibrations": 8.535}, "cations": {"Al": {"anions_around": 4.179, "median_bond_angstrom": 1.774}, "P": {"anions_around": 4.0, "median_bond_angstrom": 1.524}}, "largest_force_left_ev_angstrom": 0.033, "structure_from_learned_potential": {"lattice_angstrom": [[11.761, 0.0, 0.0], [0.0, 11.761, 0.0], [0.0, 0.0, 11.761]], "sites_fractional": [["O", 0.229, 0.8669, 0.7086], ["O", 0.7007, 0.1399, 0.4672], ["O", 0.4828, 0.7796, 0.0998], ["O", 0.5588, 0.2461, 0.5815], ["Al", 0.028, 0.0203, 0.5128], ["Al", 0.3791, 0.7238, 0.9978], ["Al", 0.2137, 0.8413, 0.5593], ["Al", 0.5627, 0.4652, 0.1534], ["O", 0.5546, 0.0282, 0.9662], ["O", 0.8472, 0.1349, 0.3154], ["O", 0.4936, 0.6293, 0.9516], ["Al", 0.5196, 0.9178, 0.6193], ["O", 0.0931, 0.5037, 0.3885], ["O", 0.0343, 0.7374, 0.7358], ["O", 0.5697, 0.3507, 0.2558], ["P", 0.0865, 0.2094, 0.058], ["Al", 0.251, 0.7922, 0.2326], ["O", 0.7675, 0.7073, 0.0323], ["O", 0.0138, 0.7125, 0.0567], ["Al", 0.5655, 0.1048, 0.8299], ["O", 0.9802, 0.2084, 0.1331], ["Al", 0.6538, 0.5134, 0.7167], ["O", 0.023, 0.0054, 0.7751], ["Al", 0.6429, 0.668, 0.945], ["O", 0.3518, 0.4684, 0.8771], ["O", 0.6571, 0.6365, 0.6326], ["Al", 0.1118, 0.6511, 0.4113], ["O", 0.6636, 0.5504, 0.8593], ["O", 0.5252, 0.4373, 0.7378], ["O", 0.9683, 0.6843, 0.4627], ["O", 0.2597, 0.9478, 0.4649], ["O", 0.1116, 0.2578, 0.7586], ["O", 0.7352, 0.9591, 0.355], ["Al", 0.8464, 0.6697, 0.3798], ["O", 0.4939, 0.2243, 0.8133], ["O", 0.4133, 0.8198, 0.6164], ["O", 0.5119, 0.1897, 0.3816], ["O", 0.7659, 0.42, 0.6786], ["O", 0.0823, 0.3146, 0.9809], ["Al", 0.46, 0.3027, 0.6954], ["P", 0.7907, 0.1722, 0.8931], ["P", 0.8466, 0.3475, 0.7475], ["O", 0.7476, 0.1586, 0.0145], ["P", 0.267, 0.5561, 0.8361], ["O", 0.8889, 0.2441, 0.6815], ["O", 0.0817, 0.0222, 0.3735], ["O", 0.4072, 0.2281, 0.204], ["O", 0.7055, 0.9284, 0.121], ["P", 0.7179, 0.7418, 0.5838], ["O", 0.8114, 0.5281, 0.3504], ["P", 0.5251, 0.2307, 0.2528], ["Al", 0.0797, 0.3739, 0.845], ["P", 0.5701, 0.153, 0.4959], ["O", 0.7028, 0.5128, 0.166], ["O", 0.7324, 0.7263, 0.4549], ["O", 0.6008, 0.1422, 0.1964], ["O", 0.0843, 0.1303, 0.5958], ["Al", 0.8917, 0.6768, 0.1187], ["Al", 0.2681, 0.2351, 0.2551], ["O", 0.3144, 0.63, 0.7399], ["P", 0.1231, 0.3799, 0.4015], ["Al", 0.7207, 0.8492, 0.2517], ["O", 0.3869, 0.7531, 0.288], ["Al", 0.9823, 0.7507, 0.6008], ["O", 0.5992, 0.7678, 0.2733], ["O", 0.1381, 0.3509, 0.5261], ["O", 0.8783, 0.935, 0.9663], ["P", 0.2115, 0.0072, 0.359], ["O", 0.1863, 0.7035, 0.5251], ["O", 0.8774, 0.0311, 0.4991], ["O", 0.5216, 0.0391, 0.5275], ["Al", 0.5057, 0.4811, 0.8962], ["Al", 0.9255, 0.2507, 0.2617], ["O", 0.141, 0.7189, 0.2878], ["O", 0.7735, 0.3016, 0.8559], ["Al", 0.0915, 0.8679, 0.7665], ["O", 0.7161, 0.1034, 0.8125], ["O", 0.028, 0.3027, 0.3532], ["O", 0.2321, 0.3556, 0.3323], ["Al", 0.0059, 0.1497, 0.7322], ["Al", 0.6491, 0.0635, 0.0792], ["P", 0.491, 0.7218, 0.2181], ["Al", 0.7642, 0.8554, 0.995], ["Al", 0.1372, 0.7528, 0.9994], ["Al", 0.5239, 0.9001, 0.8875], ["O", 0.5243, 0.9784, 0.758], ["O", 0.917, 0.1505, 0.8788], ["O", 0.649, 0.8498, 0.6019], ["O", 0.3992, 0.8194, 0.8774], ["Al", 0.186, 0.2495, 0.6246], ["O", 0.328, 0.2721, 0.6413], ["O", 0.2384, 0.9417, 0.2514], ["Al", 0.3444, 0.7778, 0.7392], ["O", 0.1916, 0.2205, 0.1326], ["O", 0.261, 0.7762, 0.0844], ["O", 0.5335, 0.4123, 0.0231], ["O", 0.942, 0.4162, 0.8002], ["Al", 0.0072, 0.9919, 0.9284], ["O", 0.8213, 0.3509, 0.2355], ["O", 0.1092, 0.8739, 0.9177], ["O", 0.2453, 0.6466, 0.9343], ["O", 0.0933, 0.0961, 0.9962], ["P", 0.8107, 0.4793, 0.2293], ["O", 0.2643, 0.1256, 0.3539], ["O", 0.8381, 0.7507, 0.2488], ["P", 0.7941, 0.0615, 0.4061], ["O", 0.0562, 0.8857, 0.5686], ["O", 0.6456, 0.8168, 0.9044], ["O", 0.1552, 0.4967, 0.8113], ["O", 0.834, 0.7579, 0.6375], ["O", 0.9082, 0.5346, 0.1634], ["O", 0.4935, 0.5914, 0.2032]]}, "structure_after_r2scan": {"lattice_angstrom": [[11.759, -0.061, -0.043], [-0.061, 11.576, -0.085], [-0.043, -0.085, 11.95]], "sites_fractional": [["O", 0.2259, 0.8668, 0.7142], ["O", 0.7014, 0.1392, 0.468], ["O", 0.4836, 0.7842, 0.0995], ["O", 0.5571, 0.2507, 0.575], ["Al", 0.0274, 0.0187, 0.5134], ["Al", 0.3805, 0.7258, 0.9987], ["Al", 0.2238, 0.8427, 0.5646], ["Al", 0.5611, 0.4632, 0.1498], ["O", 0.5564, 0.0292, 0.9626], ["O", 0.8487, 0.1346, 0.3188], ["O", 0.4945, 0.6292, 0.9531], ["Al", 0.5152, 0.9175, 0.6168], ["O", 0.091, 0.5067, 0.391], ["O", 0.0275, 0.7343, 0.7308], ["O", 0.5633, 0.3509, 0.2536], ["P", 0.0864, 0.2112, 0.0615], ["Al", 0.2521, 0.7941, 0.2326], ["O", 0.7689, 0.7067, 0.0341], ["O", 0.0164, 0.7105, 0.0592], ["Al", 0.5683, 0.1033, 0.8273], ["O", 0.9778, 0.2072, 0.1314], ["Al", 0.6538, 0.513, 0.7188], ["O", 0.0236, 0.0051, 0.7773], ["Al", 0.6442, 0.666, 0.9475], ["O", 0.3521, 0.4658, 0.8772], ["O", 0.6599, 0.6352, 0.6346], ["Al", 0.1134, 0.6561, 0.4118], ["O", 0.6634, 0.5484, 0.8602], ["O", 0.5235, 0.4383, 0.737], ["O", 0.969, 0.6899, 0.4604], ["O", 0.2608, 0.9522, 0.4695], ["O", 0.1118, 0.2597, 0.7592], ["O", 0.7339, 0.9571, 0.3537], ["Al", 0.8473, 0.6706, 0.3779], ["O", 0.4965, 0.2219, 0.8041], ["O", 0.4011, 0.8235, 0.6161], ["O", 0.5152, 0.1851, 0.378], ["O", 0.7673, 0.4203, 0.683], ["O", 0.0838, 0.3161, 0.9843], ["Al", 0.4592, 0.302, 0.6909], ["P", 0.7925, 0.1717, 0.8945], ["P", 0.8464, 0.3472, 0.7516], ["O", 0.7487, 0.1608, 0.0136], ["P", 0.2681, 0.5552, 0.8392], ["O", 0.8882, 0.2425, 0.6853], ["O", 0.0808, 0.0175, 0.3767], ["O", 0.4026, 0.2193, 0.2069], ["O", 0.7079, 0.9299, 0.1186], ["P", 0.7153, 0.7402, 0.5785], ["O", 0.8197, 0.5255, 0.3461], ["P", 0.5221, 0.2275, 0.2514], ["Al", 0.0791, 0.373, 0.85], ["P", 0.5702, 0.1533, 0.4932], ["O", 0.7004, 0.5127, 0.1704], ["O", 0.7292, 0.7147, 0.4532], ["O", 0.5986, 0.141, 0.1927], ["O", 0.0816, 0.1313, 0.5973], ["Al", 0.8931, 0.6754, 0.1189], ["Al", 0.2661, 0.2376, 0.2604], ["O", 0.314, 0.6295, 0.7445], ["P", 0.1238, 0.3821, 0.4021], ["Al", 0.7222, 0.85, 0.2463], ["O", 0.3888, 0.7552, 0.2841], ["Al", 0.9788, 0.755, 0.5979], ["O", 0.6009, 0.7676, 0.2693], ["O", 0.1355, 0.3515, 0.5247], ["O", 0.8807, 0.9363, 0.9664], ["P", 0.2112, 0.0091, 0.365], ["O", 0.1926, 0.7048, 0.5233], ["O", 0.8769, 0.0281, 0.4979], ["O", 0.5202, 0.039, 0.5268], ["Al", 0.5069, 0.4786, 0.8954], ["Al", 0.9257, 0.2493, 0.2601], ["O", 0.1423, 0.7214, 0.2889], ["O", 0.7725, 0.3013, 0.8563], ["Al", 0.0882, 0.8646, 0.7671], ["O", 0.719, 0.0988, 0.8144], ["O", 0.0311, 0.3025, 0.3485], ["O", 0.2351, 0.3617, 0.3373], ["Al", 0.0059, 0.1491, 0.7322], ["Al", 0.6495, 0.065, 0.0765], ["P", 0.4914, 0.7231, 0.2139], ["Al", 0.7672, 0.8557, 0.9954], ["Al", 0.1383, 0.7535, 0.0013], ["Al", 0.5276, 0.8983, 0.8854], ["O", 0.5279, 0.9729, 0.7563], ["O", 0.9191, 0.1521, 0.8814], ["O", 0.6397, 0.8451, 0.5914], ["O", 0.4007, 0.8195, 0.8781], ["Al", 0.1828, 0.2527, 0.6247], ["O", 0.3255, 0.2724, 0.64], ["O", 0.2424, 0.945, 0.2582], ["Al", 0.3418, 0.7799, 0.7429], ["O", 0.1881, 0.2264, 0.1396], ["O", 0.262, 0.7799, 0.0856], ["O", 0.5348, 0.4094, 0.0199], ["O", 0.942, 0.4161, 0.8068], ["Al", 0.0088, 0.9939, 0.9279], ["O", 0.8185, 0.3459, 0.2314], ["O", 0.1072, 0.8709, 0.9165], ["O", 0.2475, 0.647, 0.9369], ["O", 0.0971, 0.096, 0.9995], ["P", 0.8106, 0.4764, 0.2265], ["O", 0.2585, 0.1321, 0.3618], ["O", 0.8392, 0.7505, 0.2481], ["P", 0.7943, 0.0607, 0.4065], ["O", 0.0592, 0.8865, 0.5716], ["O", 0.6485, 0.8153, 0.9053], ["O", 0.1546, 0.497, 0.8151], ["O", 0.831, 0.7695, 0.6287], ["O", 0.9063, 0.5298, 0.1573], ["O", 0.4905, 0.5913, 0.1959]]}, "notes_on_the_results": {"known_limit": "Against 12 measured cases on GaN and SiC, ten of this method's conduction edges were within about 0.8 eV, as often high as low. MgO's was about 3 eV too low, and that of an oxide of Al and Ti 1.5 eV too high. So a change in the barrier for electrons between insulators was no better than predicting none. "}, "run_times": ["r²SCAN and HSE06 on the channel's crystal in our DFT code (4 atoms): 11 s on 16 vCPUs (Intel Xeon).", "melt, quench and vibrations of the glass with PET-MAD, 6 runs (112 atoms): 2,508 to 2,716 s each on 4 vCPUs (AMD EPYC).", "r²SCAN relaxation of the glass in our DFT code, 6 runs (112 atoms): 93 to 296 s each on 16 vCPUs (AMD EPYC, Intel Xeon).", "levels of the glass in our DFT code, once with HSE06 and twice with dielectric-dependent PBE0, 6 runs (112 atoms): 156 to 320 s each on 16 vCPUs (AMD EPYC).", "melt and quench of the insulator on the channel with PET-MAD, 10 runs (300 atoms): 800 to 1,832 s each on 16 vCPUs (AMD EPYC, Intel Xeon).", "r²SCAN relaxation of the stack in our DFT code, 10 runs (390 atoms): 252 to 470 s each on 16 vCPUs (AMD EPYC, Intel Xeon)."]}